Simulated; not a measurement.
{"series": "H that leaves one passivated site, to end in a nearby bond (at H113, a dangling bond on Si, backed by two Si and one O) in a stack of HfO₂ on Si(001), by the charge", "what_changes": "the charge", "about": "These values are gathered from the members' own records, and the series may have further members that aren't given here. A pair of members is compared in the methods that have both. The methods disagree on it if two put it in opposite orders, each by more than any stated margin, and it's otherwise too close to tell if one is within that margin. Signs are counted likewise. A percentage is null where the mean size is within the margin. Agreement between methods doesn't show that they're right.", "quantities": [{"quantity": "the reverse barrier, in eV", "methods_and_checks": [{"for": ["no added charge"], "about": "Plane-wave PAW DFT, with waves that fade out about a cutoff of 510 eV and end at 561, the one k-point (¼, ¼, ¼) and 0.01 eV of Gaussian smearing. A learned potential proposed each route, and r²SCAN and HSE06 each relaxed its ends and its elastic band, unless a member's note says otherwise. The other hybrids are single points on HSE06's path, and the other functionals on r²SCAN's. Each member has its own lowest route, so the partner atoms can differ, as well as what the series changes. A route has a start and an end. Each is this route's own local minimum, with the reactants or the products side by side, and their lowest form can lie well under it. Against 10 measured activation energies of H₂'s reaction with dangling bonds and of the H's loss, with zero-point terms, HSE06 was 0.35 eV off on average (16% of their size). That missed our marks, but beat predicting no change between like cases. The others' mean misses were: HISS 0.36 eV (17%), r²SCAN 0.39 eV (18%). At the Si and Ge of a channel, its barriers counted from H₂ in the gas were on average 0.33 eV too low (21%), and its energies to free an H atom 0.48 eV too high (18%). Some of the measured barriers count from H₂ dissolved in the oxide, which could move that first error by 0.1 eV (6%) either way. Those are all in Si, SiGe, SiC or SiO₂, and no other material's, passivant's or step's energy was checked."}, {"for": ["+1"], "about": "Plane-wave PAW DFT, with waves that fade out about a cutoff of 510 eV and end at 561, the one k-point (¼, ¼, ¼) and 0.01 eV of Gaussian smearing. A learned potential proposed each route, and r²SCAN and HSE06 each relaxed its ends and its elastic band, unless a member's note says otherwise. The other hybrids are single points on HSE06's path, and the other functionals on r²SCAN's. Each member has its own lowest route, so the partner atoms can differ, as well as what the series changes. A route has a start and an end. Each is this route's own local minimum, with the reactants or the products side by side, and their lowest form can lie well under it. Against 10 measured activation energies of H₂'s reaction with dangling bonds and of the H's loss, with zero-point terms, HSE06 was 0.35 eV off on average (16% of their size). That missed our marks, but beat predicting no change between like cases. The others' mean misses were: HISS 0.36 eV (17%), r²SCAN 0.39 eV (18%). At the Si and Ge of a channel, its barriers counted from H₂ in the gas were on average 0.33 eV too low (21%), and its energies to free an H atom 0.48 eV too high (18%). Some of the measured barriers count from H₂ dissolved in the oxide, which could move that first error by 0.1 eV (6%) either way. Those are all in Si, SiGe, SiC or SiO₂, and no other material's, passivant's or step's energy was checked. For HfO₂ on Si(001), the HSE06 barrier for holes from Si into amorphous HfO₂, as a mean over its interfaces, is 0.20 eV (8%) under the median of 6 laboratories' measurements, which span 0.6 eV. For HfO₂ on Si(001), the HSE06 barrier for electrons from the valence edge of Si into amorphous HfO₂, as a mean over its interfaces, is 0.07 eV (2%) under one laboratory's measurement. "}], "members": [{"member": "no added charge", "note": "It breaks Si88–Si93 and Si102–H238. It forms Si88–H238 and Si93–H238. In r²SCAN another route's end, with the products placed otherwise, lies 0.69 eV under this one's, so the barrier from there is that much higher.", "HSE06": 0.15, "HISS": 0.22, "r²SCAN": 0.13, "RPBE": 0.07}, {"member": "+1", "note": "It breaks Si93–Si103 and Si102–H238. It forms Si93–H238 and Si103–H238.", "HSE06": 0.9, "HISS": 1.04, "r²SCAN": 0.85}], "agreement": {"margin": 0.05, "all methods": {"on_each_member's_sign": {"agree": 2, "disagree": 0}, "on_each_pair's_order": {"agree": 1, "disagree": 0}}, "HISS against HSE06": {"on_each_member's_sign": {"agree": 2, "disagree": 0}, "on_each_pair's_order": {"agree": 1, "disagree": 0}, "mean_difference": 0.105, "mean_absolute_difference_as_percent_of_the_mean_size": 20.0, "mean_absolute_difference_in_changes_between_members_as_percent_of_their_mean_size": 9.3}, "r²SCAN against HSE06": {"on_each_member's_sign": {"agree": 2, "disagree": 0}, "on_each_pair's_order": {"agree": 1, "disagree": 0}, "mean_difference": -0.035, "mean_absolute_difference_as_percent_of_the_mean_size": 6.7, "mean_absolute_difference_in_changes_between_members_as_percent_of_their_mean_size": 4.0}}}, {"quantity": "the top's height over the separated reactants, with the site neutral, any molecule in the gas and any carrier at the band edge of Si, in eV", "methods_and_checks": [{"for": ["no added charge"], "about": "Plane-wave PAW DFT, with waves that fade out about a cutoff of 510 eV and end at 561, the one k-point (¼, ¼, ¼) and 0.01 eV of Gaussian smearing. A learned potential proposed each route, and r²SCAN and HSE06 each relaxed its ends and its elastic band, unless a member's note says otherwise. The other hybrids are single points on HSE06's path, and the other functionals on r²SCAN's. Each member has its own lowest route, so the partner atoms can differ, as well as what the series changes. A route has a start and an end. Each is this route's own local minimum, with the reactants or the products side by side, and their lowest form can lie well under it. Against 10 measured activation energies of H₂'s reaction with dangling bonds and of the H's loss, with zero-point terms, HSE06 was 0.35 eV off on average (16% of their size). That missed our marks, but beat predicting no change between like cases. The others' mean misses were: HISS 0.36 eV (17%), r²SCAN 0.39 eV (18%). At the Si and Ge of a channel, its barriers counted from H₂ in the gas were on average 0.33 eV too low (21%), and its energies to free an H atom 0.48 eV too high (18%). Some of the measured barriers count from H₂ dissolved in the oxide, which could move that first error by 0.1 eV (6%) either way. Those are all in Si, SiGe, SiC or SiO₂, and no other material's, passivant's or step's energy was checked."}, {"for": ["+1"], "about": "Plane-wave PAW DFT, with waves that fade out about a cutoff of 510 eV and end at 561, the one k-point (¼, ¼, ¼) and 0.01 eV of Gaussian smearing. A learned potential proposed each route, and r²SCAN and HSE06 each relaxed its ends and its elastic band, unless a member's note says otherwise. The other hybrids are single points on HSE06's path, and the other functionals on r²SCAN's. Each member has its own lowest route, so the partner atoms can differ, as well as what the series changes. A route has a start and an end. Each is this route's own local minimum, with the reactants or the products side by side, and their lowest form can lie well under it. Against 10 measured activation energies of H₂'s reaction with dangling bonds and of the H's loss, with zero-point terms, HSE06 was 0.35 eV off on average (16% of their size). That missed our marks, but beat predicting no change between like cases. The others' mean misses were: HISS 0.36 eV (17%), r²SCAN 0.39 eV (18%). At the Si and Ge of a channel, its barriers counted from H₂ in the gas were on average 0.33 eV too low (21%), and its energies to free an H atom 0.48 eV too high (18%). Some of the measured barriers count from H₂ dissolved in the oxide, which could move that first error by 0.1 eV (6%) either way. Those are all in Si, SiGe, SiC or SiO₂, and no other material's, passivant's or step's energy was checked. For HfO₂ on Si(001), the HSE06 barrier for holes from Si into amorphous HfO₂, as a mean over its interfaces, is 0.20 eV (8%) under the median of 6 laboratories' measurements, which span 0.6 eV. For HfO₂ on Si(001), the HSE06 barrier for electrons from the valence edge of Si into amorphous HfO₂, as a mean over its interfaces, is 0.07 eV (2%) under one laboratory's measurement. "}], "members": [{"member": "no added charge", "note": "It breaks Si88–Si93 and Si102–H238. It forms Si88–H238 and Si93–H238. In r²SCAN another route's end, with the products placed otherwise, lies 0.69 eV under this one's, so the barrier from there is that much higher.", "HSE06": 2.81, "HISS": 3.07, "r²SCAN": 2.73, "RPBE": 2.58}, {"member": "+1", "note": "It breaks Si93–Si103 and Si102–H238. It forms Si93–H238 and Si103–H238.", "HSE06": 2.5, "HISS": 2.48, "r²SCAN": 2.63}], "agreement": {"margin": 0.05, "all methods": {"on_each_member's_sign": {"agree": 2, "disagree": 0}, "on_each_pair's_order": {"agree": 1, "disagree": 0}}, "HISS against HSE06": {"on_each_member's_sign": {"agree": 2, "disagree": 0}, "on_each_pair's_order": {"agree": 1, "disagree": 0}, "mean_difference": 0.12, "mean_absolute_difference_as_percent_of_the_mean_size": 5.3, "mean_absolute_difference_in_changes_between_members_as_percent_of_their_mean_size": 90.3}, "r²SCAN against HSE06": {"on_each_member's_sign": {"agree": 2, "disagree": 0}, "on_each_pair's_order": {"agree": 1, "disagree": 0}, "mean_difference": 0.025, "mean_absolute_difference_as_percent_of_the_mean_size": 4.0, "mean_absolute_difference_in_changes_between_members_as_percent_of_their_mean_size": 67.7}}}]}